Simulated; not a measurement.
{"formula": "RbSb2(C2O4)F5", "space_group": "P2_12_12_1", "property": "spin–orbit splittings at the band edges", "method": {"name": "r²SCAN with spin–orbit coupling", "program": "dft", "known_error": "In our tests on 11 semiconductors with no atom heavier than tellurium, r²SCAN's split-off energies were typically 5% under the measured ones (in Carrier and Wei, arXiv:cond-mat/0403409), while its gaps are usually too narrow, and its spin splittings have had only one test against measurement (Sakano et al., arXiv:1205.3005)."}, "notes": ["The bands, and so the gap, were made self-consistent with spin–orbit coupling, with no atom moved.", "Coordinates of k are in the reciprocal axes of the conventional cell.", "The remaining notes are on the crystal's structure and ground state.", "The gap in r²SCAN is typically 20 to 30% too narrow, by our tests."], "structure": {"cell": {"a": 5.924, "b": 6.676, "c": 22.686}, "sites": [["Rb", "4a", 0.0189, 0.0059, 0.4953], ["Sb", "4a", 0.0125, 0.9892, 0.1146], ["Sb", "4a", 0.0314, 0.0483, 0.8591], ["C", "4a", 0.1798, 0.9451, 0.7355], ["C", "4a", 0.1851, 0.869, 0.2549], ["O", "4a", 0.0585, 0.7833, 0.221], ["O", "4a", 0.0567, 0.8662, 0.7744], ["O", "4a", 0.1974, 0.8856, 0.6835], ["O", "4a", 0.2182, 0.8165, 0.3094], ["F", "4a", 0.0686, 0.4244, 0.4696], ["F", "4a", 0.1791, 0.2314, 0.9189], ["F", "4a", 0.183, 0.2045, 0.0751], ["F", "4a", 0.2549, 0.8554, 0.8888], ["F", "4a", 0.2608, 0.8043, 0.0973]], "relaxed_in": "r²SCAN", "starting_structure": "a calculated one from the Materials Project"}, "values": {"r²SCAN_gap_without_the_coupling_eV": 3.51, "r²SCAN_gap_with_the_coupling_eV": 3.51, "valence_top_at": "Γ", "conduction_bottom_at": "zone-boundary point k = (0.5, 0.5, 0)", "valence_spin_splitting_meV": 0, "valence_spin_splitting_coefficient_α_eV_Å": "under 0.05", "conduction_spin_splitting_meV": 0}, "ground_state": {"method": "r²SCAN", "program": "dft", "energy_above_hull_meV_per_atom": 36, "magnetic_order": "none"}, "notes_on_the_results": {"notes": ["Without the coupling, neither edge is a threefold level that lies clear of the other bands, so no split-off energy is given.", "Spins at the valence edge: the band's two branches lie within 1 meV of each other. Near Γ they have no splitting that is linear in k, or one with a coefficient under 0.05 eV Å. The fit gives about 0.009, which is too small to be resolved here.", "Spins at the conduction edge: the band's two branches lie within 1 meV of each other. At the zone-boundary point k = (0.5, 0.5, 0) the level is fourfold, or nearly, so no one linear coefficient describes it."]}, "run_times": {"this_property": ["r²SCAN+SOC single point with band energies (56 atoms, 12 k-points, with a search for the band edges over many further k-points): 7.1 min on 16 vCPUs (AMD EPYC)."]}}